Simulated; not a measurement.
{"formula": "Co3Pt12Cu", "space_group": "P4/mmm", "property": "electric field gradients and quadrupole couplings", "method": {"name": "r²SCAN", "program": "dft", "known_error": "These runs use the DFT code's usual PAW data, as the ground state did."}, "notes": ["The gradients are for atoms at rest. Vzz is the tensor's principal value of largest size. A coupling is the size of eQVzz/h, for the isotope's tabulated quadrupole moment Q (Stone, IAEA, INDC(NDS)-0833, 2021). A site's number counts its element's sites in the structure's order.", "Spin–orbit coupling is left out, which can move the gradients at and beside Pt. In our tests it moved some heavy elements' by next to nothing, and Bi's in Bi₂Se₃ by over half.", "The gradients are those of the magnetic state, whose order, uneven filling of the orbitals or slight distortion can give a site a gradient or an asymmetry that the structure's symmetry forbids. Where it makes a site's atoms differ, the largest is given. An NQR line leaves out the hyperfine field of that order, which would split it.", "The remaining notes are on the crystal's structure and ground state.", "r²SCAN can give a metal moments that are too large, or that the real one lacks, and can choose the wrong order."], "caution": "Some of these results are doubtful; see the notes after them.", "values": {"sites": {"Co1": {"Vzz_1e21_V_per_m2": 0.14, "asymmetry": 0.0, "isotope": "59Co", "quadrupole_coupling_size_MHz": 1.39, "highest_NQR_line_MHz": 0.298}, "Co2": {"Vzz_1e21_V_per_m2": -0.6, "asymmetry": 0.0, "isotope": "59Co", "quadrupole_coupling_size_MHz": 6.08, "highest_NQR_line_MHz": 1.3}, "Pt1": {"Vzz_1e21_V_per_m2": -6.05, "asymmetry": 0.0, "Vzz_axis": "along c"}, "Pt2": {"Vzz_1e21_V_per_m2": -4.27, "asymmetry": 0.0, "Vzz_axis": "along c"}, "Pt3": {"Vzz_1e21_V_per_m2": -6.92, "asymmetry": 0.0, "Vzz_axis": "along c"}, "Pt4": {"Vzz_1e21_V_per_m2": -6.07, "asymmetry": 0.06, "Vzz_axis": "at right angles to c"}, "Pt5": {"Vzz_1e21_V_per_m2": -6.66, "asymmetry": 0.07, "Vzz_axis": "at right angles to c"}, "Cu": {"Vzz_1e21_V_per_m2": null}}}, "structure": {"cell": {"a": 3.871, "c": 15.455}, "sites": [["Co", "1a", 0, 0, 0], ["Co", "2g", 0, 0, 0.2512], ["Pt", "1c", 0.5, 0.5, 0], ["Pt", "1d", 0.5, 0.5, 0.5], ["Pt", "2h", 0.5, 0.5, 0.2501], ["Pt", "4i", 0, 0.5, 0.1252], ["Pt", "4i", 0, 0.5, 0.3747], ["Cu", "1b", 0, 0, 0.5]], "relaxed_in": "r²SCAN", "starting_structure": "a calculated one from the Alexandria database"}, "ground_state": {"method": "r²SCAN", "program": "dft", "energy_above_hull_meV_per_atom": 0, "magnetic_order": "ferromagnetic", "kind_of_order_is_decided_in_this_method": false}, "notes_on_the_results": {"notes": ["In 10²¹ V/m², Vzz comes out as +0.15 (asymmetry 0.00) at Cu. That isn't given as a value, since it changes much with the k-points.", "By Löwdin's projections in the DFT code, Pt3's d orbitals hold 8.98 electrons, and dxy + dx²−y² − (dxz + dyz)/2 − dz² is +0.09, with z along the axis of Vzz; Pt4's d orbitals hold 8.98 electrons, and dxy + dx²−y² − (dxz + dyz)/2 − dz² is +0.09, with z along the axis of Vzz; Pt5's d orbitals hold 8.99 electrons, and dxy + dx²−y² − (dxz + dyz)/2 − dz² is +0.09, with z along the axis of Vzz. These counts move charge from anions to cations, so they compare only between sites with like neighbours, and to about 0.03 electron. A positive imbalance makes Vzz more positive, but uneven p orbitals, which aren't counted, often outweigh it.", "The gradient at Pt1, Pt2, Pt3, Pt4 and Pt5 is what is left of large parts that cancel.", "At Co1 and Co2, a coarser mesh of k-points may change the gradient by up to a quarter, or by 0.04 × 10²¹ V/m² where it is small.", "We haven't compared a gradient at Pt1, Pt2, Pt3, Pt4 and Pt5 with measurement, so the known error doesn't cover it.", "The remaining notes are on the crystal's structure and ground state.", "The magnetic order is undecided, since the lowest states are too close to rank with confidence."]}, "run_times": {"this_property": ["r²SCAN single point with electric field gradients (16 atoms, 864 k-points, spin-polarised): 2.7 min on 16 vCPUs (Intel Xeon).", "r²SCAN single point with electric field gradients on a coarser k-mesh as a check (16 atoms, 392 k-points, spin-polarised): 2.4 min on 4 vCPUs (Intel Xeon).", "r²SCAN single point (16 atoms, 1,152 k-points, spin-polarised): 3.9 min on 16 vCPUs (Intel Xeon).", "Together these used 1.9 vCPU-hours."]}}